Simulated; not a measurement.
{"formula": "Na3PaF8", "space_group": "Pm-3m", "property": "refractive index and optical absorption", "method": {"name": "r²SCAN by independent particles, moved to HSE06's gap, without excitons, local fields, phonons or spin–orbit coupling", "program": "dft", "known_error": "In our tests on 54 crystals with direct gaps over 1.2 eV, it missed the refractive index measured below the gap by 3% on average, while Abbe numbers were about a quarter too high, and absorption near the edge was often only half the measured."}, "notes": ["If p, d or f levels of Pa form a band edge, spin–orbit coupling mixes them, which can brighten a weak or forbidden transition, though not one that parity forbids. r²SCAN misplaces the f levels of Pa, so the transitions from or to them are unreliable.", "The onsets share the error of HSE06's gap. In our three tests on gaps that end in an empty f level, HSE06 without spin–orbit coupling lay 0 to 1.1 eV above the measured optical gap.", "The remaining notes are on the crystal's structure and ground state.", "Few compounds of Pa have been made, so a missing competing phase is likelier than usual.", "Where empty 5f levels set the gap, that in r²SCAN can be far narrower than a hybrid functional's, and we haven't tested it against measurement.", "With spin–orbit coupling a gap in r²SCAN is usually too narrow, so it needn't be nearer the real one than the gap without."], "caution": "Some of these results are doubtful; see the notes after them.", "values": {"refractive_index_at_long_wavelengths": 1.49, "electronic_permittivity": 2.23, "refractive_index_at_589_nm": 1.51, "abbe_number": 58, "onset_of_direct_absorption_at_1_per_μm_eV": 6.77, "onset_above_band_gap_eV": 0.15, "onset_of_direct_absorption_at_10_per_μm_eV": 6.88, "direct_absorption_at_589_nm_per_μm": 0, "efficiency_of_an_ideal_solar_cell_0.5_μm_thick_by_direct_absorption_percent": 0.0}, "structure": {"cell": {"a": 5.419}, "sites": [["Na", "3c", 0, 0.5, 0.5], ["Pa", "1a", 0, 0, 0], ["F", "8g", 0.2352, 0.2352, 0.2352]], "relaxed_in": "r²SCAN", "starting_structure": "a calculated one from the Alexandria database"}, "ground_state": {"method": "r²SCAN", "program": "dft", "energy_above_hull_meV_per_atom": 0, "magnetic_order": "none"}, "notes_on_the_results": {"notes": ["Every transition is moved up by 1.69 eV, which makes the least direct gap 6.65 eV, as in HSE06. The band gap in HSE06 is 6.62 eV, and without phonons nothing is absorbed between the two.", "The transition across r²SCAN's least direct gap, at Γ, is forbidden or nearly so: its Kane energy 2|p|²/m is under 0.01 eV. The first transition at that point whose mean Kane energy is 1 eV or more lies 0.77 eV higher.", "Up to 14 eV, the mean ε₂, smoothed by 0.1 eV, has peaks of 2.0 at 7.5 eV, 1.7 at 8.9 eV, 1.2 at 10.4 eV and 3.2 at 12.8 eV.", "Spin–orbit coupling, which is left out, narrows the least direct gap by 0.14 eV, and may move the onsets by as much."]}, "run_times": {"this_property": ["HSE06 single point (12 atoms, 32 k-points): 12 s on 16 vCPUs (Intel Xeon).", "r²SCAN single point with independent-particle optics (12 atoms, 5×5×5 k-mesh, 96 bands, k·p interpolation between the k-points): 26 s on 4 vCPUs (Intel Xeon).", "r²SCAN single point with independent-particle optics (12 atoms, 5×5×5 k-mesh, 1 k-point for the optics, 35 empty bands): 9 s on 4 vCPUs (Intel Xeon).", "Together these used 5.5 vCPU-minutes."]}}